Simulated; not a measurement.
{"formula": "Y6Fe23", "space_group": "Fm-3m", "property": "plasma frequency and Fermi velocity", "method": {"name": "r²SCAN", "program": "The DFT code and BoltzTraP2 26.3.1", "known_error": "In our tests on 28 metals, its plasma frequencies missed the measured ones by 13% in the median and were mostly too high, most of all in the magnets Fe and FeSn, at 1.7 and 2.6 times the measured."}, "notes": ["BoltzTraP2 interpolated the bands from 328 irreducible k-points. The sums over the Fermi surface are at 300 K, without spin–orbit coupling. The plasma frequency is Drude's, unscreened. All electrons are taken to have one mean free path λ, which isn't calculated. Correlations that make electrons heavier are left out.", "These are the figures of the magnetic order that is given, and can change much with that order.", "The remaining notes are on the crystal's structure and ground state.", "r²SCAN can give a metal moments that are too large, or that the real one lacks, and can choose the wrong order."], "values": {"plasma_frequency_eV": 2.42, "rms_fermi_velocity_1e5_m_per_s": 3.14, "resistivity_times_mean_free_path_1e-16_ohm_m2": 33.8, "spin_polarisation_of_current_percent": 85}, "structure": {"cell": {"a": 12.107}, "sites": [["Y", "24e", 0.2899, 0, 0], ["Fe", "4a", 0, 0, 0], ["Fe", "24d", 0, 0.25, 0.25], ["Fe", "32f", 0.1229, 0.1229, 0.1229], ["Fe", "32f", 0.3237, 0.3237, 0.3237]], "relaxed_in": "r²SCAN", "starting_structure": "a measured one from the Crystallography Open Database"}, "ground_state": {"method": "r²SCAN", "program": "dft", "energy_above_hull_meV_per_atom": 0, "magnetic_order": "ferromagnetic"}, "notes_on_the_results": {"notes": ["The mean plasma frequency is 2.32 eV for the majority spin and 0.67 eV for the minority spin, which add in squares. In these sums the two spins have 0.17 and 0.17 states per eV and atom, with root-mean-square velocities of 4.27 and 1.22 × 10⁵ m/s. With one relaxation time, the current's spin polarisation is 85%, in favour of the majority spin."]}, "run_times": {"this_property": ["r²SCAN single point with band energies, 14 runs (29 atoms, 6×6×6 k-mesh, spin-polarised): from 51 s (bands at 16 k-points) to 2.4 min (bands at 164 k-points) on 16 vCPUs (AMD EPYC), summing to 26 min.", "BoltzTraP2, band interpolation and Boltzmann transport, 5 runs (29 atoms, 30 bands): from 7 s (16 irreducible k-points) to 15 s (328 irreducible k-points) on 4 vCPUs (AMD EPYC), summing to 50 s.", "Together these used 7.1 vCPU-hours."]}}